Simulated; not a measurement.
{"property": "adsorption energy", "adsorbate": "WOCl4", "adsorbate_name": "tetrachlorooxotungsten", "adsorbate_formula": "Cl4OW", "surface": "bare anatase TiO₂(101)", "series": ["Adsorption of compounds of W on bare anatase TiO₂(101), changing the ligands", "Adsorption of WOCl4 on bare oxides, changing the oxide"], "definition": "The energy of the slab with one adsorbate, less those of the relaxed clean slab and the free adsorbate, so that a negative one means binding. It has no zero-point, thermal or spin–orbit term.", "method": "Plane-wave PAW DFT, with a dipole correction and Gaussian smearing of 0.01 eV, extrapolated to none. r²SCAN+rVV10 relaxed the slabs at a cutoff of 570 eV with the Γ point. rev-vdW-DF2, RPBE-D3, HSE06-D3 and ωB97M-V are self-consistent single points on those structures, at 510 eV (570 for ωB97M-V). D3 is the dftd3 library's, with zero damping for RPBE and Becke–Johnson damping for HSE06. The free adsorbate is in a box, at Γ. The DFT code's cutoffs are the middle of a smooth edge, and its single points have its search for lower electronic states. The slab's runs have no spin, and that with the adsorbate was tested for a magnetic state.", "slab": "The slab was cut from the bulk crystal, with 4 corrugated layers, of which the lowest is held. Its back is bare and relaxed. Its cell has 96 O and 48 Ti, and one adsorbate on one side, which is 0.86 per nm².", "search": "The learned potential PET-MAD with D3 and another learned potential proposed poses from 208 starts and 48 further moves. DFT took a few steps in 10 trials, and went on to relax 3. The search was for the whole molecule, and didn't look for its reactions, whose products may lie much lower. Starts were put in contact, so a barrier may lie between the gas and a structure here.", "known_errors": "Against 25 measured energies of small molecules on bare MgO, TiO₂ and ZnO, r²SCAN+rVV10 passed our check. It missed them by 0.12 eV on average (20% of their mean), always binding too strongly, and changes between like cases by 0.08 eV (23%). The other methods' errors in the energies were 9% in rev-vdW-DF2, 17% in RPBE-D3, 24% in HSE06-D3 and 19% in ωB97M-V. None of those adsorbates had Cl or W, so this case counts as unchecked. In 76 adsorptions of molecules on silicon and, less often, its oxide and nitride, mostly weak ones, the mean differences from our values corrected to CCSD(T) were 8% (0.05 eV) for r²SCAN+rVV10, 10% for rev-vdW-DF2, 12% for ωB97M-V, 15% for RPBE-D3 and 17% for HSE06-D3. In 70 random cases, two searches that were at least as thorough as this one differed by over 0.05 eV in five (by up to 1.2 eV, or about 50%), and in a sixth only one of them found a minimum with the molecule whole. So a lower structure is missed in a few per cent or more. In 25 cases, 1.3 to 2 times the area moved the energy by 0.02 eV on average (1%), and 0.19 at most. In 27 cases on nine crystalline faces, a slab half as thick again moved it by 0.01 eV on average (1%) and 0.08 at most, but on rutile TiO₂(110) the thickness moved it by up to 0.3 eV (12%).", "doubts": ["Some of these results are doubtful; see the notes after them."], "adsorption_energy_eV": {"r²SCAN+rVV10": -1.76, "rev-vdW-DF2": -1.39, "RPBE-D3": -1.34, "HSE06-D3": -2.01, "ωB97M-V": -1.82}, "agreement": "The 5 functionals agree on the sign. They span 0.67 eV, or 38% of r²SCAN+rVV10's value.", "lower_product_from_another_start": {"about": "So in r²SCAN+rVV10 the whole adsorbate is at best metastable. The barrier to this wasn't calculated and may be high, and other products may lie lower.", "binding": "It is split into Cl3OW (bonded to the surface's O and Ti) and Cl (bonded to the surface's Ti). Within the adsorbate 1 W–Cl bond opened. Within the slab 1 Ti–O bond opened.", "energy_from_the_same_zero_eV": {"r²SCAN+rVV10": -1.82, "rev-vdW-DF2": -1.43, "RPBE-D3": -1.3, "HSE06-D3": -2.08, "ωB97M-V": -1.86}}, "in_r²SCAN+rVV10": {"geometry": {"about": "A bond here is a distance within 0.4 Å of the sum of two covalent radii, or 0.3 Å with H.", "binding": "Its W is bonded to 1 O of the surface; 2 of its Cl are each bonded to 1 Ti of the surface.", "bonds_to_the_surface": {"adsorbate W (which had bonds to 4 Cl and 1 O) to surface O (which had bonds to 2 Ti)": {"ang": [1.91], "bond_index_ICOBI": [0.85]}, "adsorbate Cl (which had bonds to 1 W) to surface Ti (which had bonds to 5 O)": {"ang": [2.42, 2.67], "bond_index_ICOBI": [0.55, 0.24]}}, "height_of_its_lowest_Cl_over_the_outermost_O_ang": 1.51, "its_most_changed_bonds_free_and_adsorbed_ang": {"W–Cl": [[2.286, 2.79], [2.286, 2.414], [2.286, 2.28], [2.286, 2.286]], "W–O": [[1.672, 1.681]]}, "largest_move_in_the_slab_but_for_H_ang": {"Ti": 0.29}, "shortest_distance_to_its_periodic_images_ang": 6.96}, "parts_of_the_energy_eV": {"straining_the_slab": 1.98, "straining_the_adsorbate": 2.64, "joining_the_two_in_those_shapes": -6.38}, "rVV10's_term_within_the_whole_eV": -0.57, "bader_charges_e": {"net_on_the_adsorbate's_atoms": -0.15, "at_its_closest_bonds_before_and_after": {"adsorbate W (which had bonds to 4 Cl and 1 O)": [2.61, 2.75], "surface O (which had bonds to 2 Ti)": [-1.04, -1.19], "adsorbate Cl (which had bonds to 1 W)": [-0.47, -0.65], "surface Ti (which had bonds to 5 O)": [2.29, 2.32]}}, "dipole_of_the_free_adsorbate_debye": 0.61, "shift_of_the_vacuum_level_on_adsorption_eV": 0.6, "vibrations": {"about": "Harmonic and unscaled. The slab is fixed but for atoms bonded to the adsorbate (unless 6.5 or more times as heavy as their partner), so some modes are partly the slab's. The zero-point change is with all of it fixed. The adsorbed list has only modes with over 12% of their kinetic energy on the adsorbate, so it may lack the W–O stretching against the surface, in which mostly the slab's lighter atom moves. Modes against the surface are rough, and those under 100 cm⁻¹ aren't listed.", "free_per_cm": [1059, 404, 388, 385, 325, 263, 263, 227, 160, 157, 157], "adsorbed_per_cm": [1031, 391, 386, 366, 335, 329, 301, 279, 259, 252, 229, 198, 167, 163, 138, 122, 104], "change_of_zero_point_energy_on_adsorption_eV": 0.02}, "other_relaxed_structures": [{"binding": "Its W is bonded to 1 O of the surface; 1 of its Cl is bonded to 1 Ti of the surface; its O is bonded to 1 Ti of the surface.", "closest_bonds": ["adsorbate W (which had bonds to 4 Cl and 1 O) to surface O (which had bonds to 2 Ti), 1.96 Å", "adsorbate Cl (which had bonds to 1 W) to surface Ti (which had bonds to 5 O), 2.57 Å"], "energy_from_the_same_zero_eV": -1.58}], "structure": {"about": "In Å, from the slab's nearest atom, with z along the outward normal.", "cell_ang": [[11.325, 0.0, 0.0], [0.0, 10.247, 0.0], [0.0, 0.0, 34.0]], "adsorbate": ["W -0.17 0.26 1.89", "O -1.37 -0.89 2.16", "Cl 1.73 2.25 1.45", "Cl -0.01 1.12 4.00", "Cl 1.65 -1.08 2.26", "Cl -1.67 2.10 1.48"], "nearest_atoms_of_the_slab": ["O 0.00 0.00 0.00", "Ti 1.95 3.36 -0.70", "Ti -1.87 3.37 -0.86", "O 0.04 2.94 -0.95", "O 3.84 2.89 -0.76", "O 1.93 1.44 -1.58", "O -1.85 1.44 -1.58", "O -3.75 2.88 -0.75", "O 1.92 5.04 -0.02", "O -1.83 -2.21 -0.72", "O 1.91 -2.19 -0.75", "O -1.82 5.01 -0.05", "O -3.73 -0.11 -0.10", "O 3.83 -0.11 -0.11", "Ti 0.05 -1.79 -1.00", "Ti 0.06 1.19 -1.71", "Ti -3.73 1.05 -1.53", "Ti 3.82 1.06 -1.54"]}}, "orbital_levels_from_the_vacuum_eV": {"about": "A thin slab's edges differ from a thick crystal's, and may be those of either face. An empty level within 1.2 eV of the vacuum is left out.", "r²SCAN+rVV10": {"clean_slab_over_the_whole_zone": {"highest_filled": -7.73, "lowest_empty": -4.96}, "free_adsorbate": {"highest_filled": -7.93, "lowest_empty": -5.57}, "clean_slab_on_the_mesh": {"highest_filled": -7.85, "lowest_empty": -4.96}, "with_the_adsorbate_on_the_mesh": {"highest_filled": -8.04, "lowest_empty": -5.61, "shares_of_those_on_the_adsorbate": [0.86, 0.71]}}, "HSE06": {"clean_slab_over_the_whole_zone": {"highest_filled": -8.46, "lowest_empty": -4.55}, "free_adsorbate": {"highest_filled": -8.56, "lowest_empty": -5.33}, "clean_slab_on_the_mesh": {"highest_filled": -8.58, "lowest_empty": -4.55}, "with_the_adsorbate_on_the_mesh": {"highest_filled": -8.68, "lowest_empty": -5.33, "shares_of_those_on_the_adsorbate": [0.87, 0.8]}}}, "notes_on_the_results": {"doubts": ["It counts as whole, but has 1 W–Cl bond stretched by over 18%, and so has gone part of the way to a reaction."]}, "runs_below": "They are those on the slab with its adsorbate, and any that ran out of memory. The references' had like inputs, and are left out with their warnings. The first steps were stopped after six on purpose, which the DFT code can call a failure.", "run_times": ["relaxations with a learned potential, and not DFT (150 atoms): 20 s on one shared H100.", "search for poses with the learned potential PET-MAD-S 1.6.0 and D3 (150 atoms): 1,404 s on 16 vCPUs (Intel Xeon).", "r²SCAN+rVV10 first steps from several poses in the DFT code, 3 runs (150 atoms): 158 to 876 s each on 8 vCPUs (AMD EPYC, Intel Xeon).", "r²SCAN+rVV10 relaxation, 3 runs (150 atoms): 105 to 195 s each on 8 vCPUs (Intel Xeon).", "r²SCAN+rVV10 forces at displaced structures, for vibrations, in the DFT code (150 atoms): 1,832 s on 8 vCPUs (AMD EPYC).", "r²SCAN+rVV10 single point, 3 runs (150 atoms): 253 to 418 s each on 8 vCPUs (AMD EPYC, Intel Xeon).", "rev-vdW-DF2 and RPBE single points, 2 runs (150 atoms): 159 to 173 s each on 8 vCPUs (Intel Xeon).", "HSE06 single point, 2 runs (150 atoms): 677 to 687 s each on 8 vCPUs (AMD EPYC).", "run in the DFT code that needed more memory, 2 runs: 1,027 to 1,071 s each on 8 vCPUs (AMD EPYC).", "ωB97M-V single point, 2 runs (150 atoms): 885 to 1,634 s each on 16 vCPUs (Intel Xeon)."]}